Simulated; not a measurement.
{"formula": "CuMnTe4", "space_group": "P2/m", "property": "relaxed structure and formation energy", "method": {"name": "r²SCAN+rVV10", "program": "dft"}, "notes": ["A learned potential took the relaxation's first steps, and DFT finished it. No distortion of lower symmetry was looked for, except any that an order of spins or orbitals brings, so the crystal may be unstable against one.", "The values with spin–orbit coupling rest on a further run, with no atom moved and the spins started along c. All the others leave it out.", "The hull is built from a list of measured and predicted phases of these elements, in the same method. Most of those were relaxed by a learned potential and then loosely by DFT, which in a few left the potential's cell as it was.", "In our tests the cohesive energies of 22 transition metals missed by 0.4 eV per atom on average, and a compound carries its elements' errors in proportion.", "The states at the Fermi level are averaged over about 0.1 eV.", "A label such as Te1 counts that element's sites, in the structure's order.", "The formation energy is relative to fcc Cu, antiferromagnetic δ-Mn (lower in r²SCAN+rVV10 than its usual form) and trigonal Te.", "r²SCAN+rVV10 can give a metal moments that are too large, or that the real one lacks, and can choose the wrong order."], "caution": "Some of these results are doubtful; see the notes after them.", "structure": {"cell": {"a": 5.572, "b": 3.956, "c": 7.104, "beta": 91.07}, "sites": [["Cu", "1a", 0, 0, 0], ["Mn", "1f", 0, 0.5, 0.5], ["Te", "2m", 0.3053, 0, 0.3672], ["Te", "2n", 0.2185, 0.5, 0.8475]], "relaxed_in": "r²SCAN+rVV10", "before_relaxation": {"source": "a calculated one from the Alexandria database", "space_group": "P2/m", "cell": {"a": 5.566, "b": 3.947, "c": 7.092, "beta": 90.76}, "sites": [["Cu", "1a", 0, 0, 0], ["Mn", "1f", 0, 0.5, 0.5], ["Te", "2m", 0.2854, 0, 0.371], ["Te", "2n", 0.2178, 0.5, 0.8326]]}}, "values": {"formation_energy_eV_per_atom": -0.192, "energy_above_hull_meV_per_atom": 38, "cohesive_energy_eV_per_atom": 3.13, "band_gap_eV": 0.0, "states_at_fermi_level_per_eV_per_atom": 0.48, "unenhanced_sommerfeld_coefficient_mJ_per_K2_per_mol_of_atoms": 1.12, "density_g_per_cm3": 6.67, "volume_Å3_per_atom": 26.09, "magnetic_order": "ferromagnetic", "kind_of_order_is_decided_in_this_method": false, "net_moment_μB_per_formula_unit": 3.79, "formation_energy_with_spin_orbit_eV_per_atom": -0.193, "band_gap_with_spin_orbit_eV": 0.0, "states_at_fermi_level_with_spin_orbit_per_eV_per_atom": 0.45, "dimensions_of_bonding": 3, "is_polar": false, "nearest_neighbours_Å": {"Cu–Te": 2.57, "Mn–Te": 2.73}, "neighbours": {"Cu": "6 Te (4 at 2.57 and 2 at 3.09 Å) [CuTe₆ octahedron, uneven bonds, angles 79 to 101°]", "Mn": "6 Te (2 at 2.73 and 4 at 2.78 Å) [MnTe₆ octahedron]", "Te1": "2 Mn at 2.78 Å, 1 Te at 2.85 Å and 1 Cu at 3.09 Å", "Te2": "2 Cu at 2.57 Å and 1 Mn at 2.73 Å"}, "shortest_distances_of_other_pairs_Å": {"Cu–Cu": 3.96, "Mn–Mn": 3.96}, "lowest_mixture_of_other_formulas": [{"formula": "CuMn2Te4", "space_group": "Fd-3m", "share_of_atoms": 0.583, "formation_energy_eV_per_atom": -0.376, "structure_is_by_analogy": true}, {"formula": "Te", "share_of_atoms": 0.25}, {"formula": "CuTe", "space_group": "Pmmn", "share_of_atoms": 0.167, "formation_energy_eV_per_atom": -0.069, "structure_is_from": "the Materials Project"}], "energy_above_that_mixture_meV_per_atom": 38}, "notes_on_the_results": {"notes": ["Through its 6 Te, Cu shares edges with 2 Cu and 4 Mn. Through its 6 Te, Mn shares edges with 4 Cu and 2 Mn.", "Another structure of this formula, one built by analogy with a form of CuMnSe₄, in space group P2_1/c, lies 17 meV per atom below the crystal. That structure has a formation energy of −0.209 eV per atom and 25.4 Å³ per atom, and is listed with 12 atoms in its primitive cell. On its own mesh of k-points, that structure's gap is zero in r²SCAN+rVV10 (a full calculation may find another magnetic order, and a gap that differs by about 1 eV).", "The relaxed crystal is itself among the listed phases, one from Alexandria.", "The magnetic order is undecided, since the lowest states are too close to rank with confidence."], "on_the_method": {"known_error": "On compounds with a large volume per atom in our tests, it missed measured formation enthalpies by 0.06 eV per atom and volumes by 1.7% on average. Its competing phases and elements may have used any of our builds. Put on one zero, their energies agreed within 0.13 meV per atom in nine of ten, but about one magnetic run in fifty ended in another state."}}, "run_times": {"relaxation_and_ground_state": ["The learned potential PET-OMat, first guess at the structure, which DFT may not use (6 atoms): 11 s on 4 vCPUs (AMD EPYC).", "r²SCAN+rVV10 single point (6 atoms, 72 k-points, spin-polarised): 9 s on 4 vCPUs (AMD EPYC).", "r²SCAN+rVV10 single point, 19 runs (spin-polarised): from 8 s (6 atoms, 288 k-points, light settings) to 66 s (24 atoms, 160 k-points) on 16 vCPUs (AMD EPYC), summing to 6.0 min.", "r²SCAN+rVV10 relaxation, 5 runs (spin-polarised): from 22 s (6 atoms, 280 k-points, 9 steps) to 54 s (24 atoms, 60 k-points, 6 steps) on 16 vCPUs (AMD EPYC), summing to 3.5 min.", "r²SCAN+rVV10 single point with band energies (6 atoms, 640 k-points, bands at 394 k-points, spin-polarised): 23 s on 16 vCPUs (AMD EPYC).", "r²SCAN+rVV10 single point with density of states (6 atoms, 128 k-points, 1,024-point k-mesh for the density of states, spin-polarised): 14 s on 16 vCPUs (AMD EPYC).", "r²SCAN+rVV10+SOC single point with density of states (6 atoms, 128 k-points, 1,024-point k-mesh for the density of states): 46 s on 16 vCPUs (AMD EPYC).", "Together these used 2.9 vCPU-hours."]}}